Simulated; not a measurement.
{"formula": "NbTe2", "space_group": "R-3m", "property": "Bader charges", "method": {"name": "r²SCAN+rVV10, with Bader's analysis of the density", "program": "our DFT code", "known_error": "In our tests on over 100 crystals, our DFT code's and VASP's mean charges of an element differed by 0.01 e in the median, and by about 0.3 e at most, in perchlorates, where our DFT code's match a calculation with all the electrons."}, "notes": ["A Bader charge is not an oxidation state: in a salt it's usually smaller, and in an alloy it also counts how the atoms share the space.", "Our own script averages the atoms' charges, and gives any maximum of the density on a bond between two like atoms of a non-metal or metalloid to those atoms.", "Electrons between the atoms, as in an electride, count as an atom's unless the density has a maximum there.", "The values leave out spin–orbit coupling.", "The remaining notes are on the crystal's structure and ground state.", "r²SCAN+rVV10 can give a metal moments that are too large, or that the real one lacks, and can choose the wrong order."], "caution": "The crystal's structure or ground state is in some doubt; see the notes after the results.", "values": {"mean_charges_e": {"Nb": 1.21, "Te": -0.6}, "mean_basin_volumes_Å3": {"Nb": 16.0, "Te": 33.2}}, "structure": {"cell": {"a": 3.711, "c": 83.002}, "sites": [["Nb", "6c", 0, 0, 0.0413], ["Nb", "6c", 0, 0, 0.4585], ["Te", "6c", 0, 0, 0.1032], ["Te", "6c", 0, 0, 0.147], ["Te", "6c", 0, 0, 0.2701], ["Te", "6c", 0, 0, 0.3138]], "relaxed_in": "r²SCAN+rVV10", "starting_structure": "a calculated one from the Alexandria database"}, "ground_state": {"method": "r²SCAN+rVV10", "program": "our DFT code", "energy_above_hull_meV_per_atom": 0, "magnetic_order": "ferrimagnetic", "kind_of_order_is_decided_in_this_method": false}, "notes_on_the_results": {"notes": ["The remaining notes are on the crystal's structure and ground state.", "The crystal's relaxation moved far from the starting structure.", "The crystal's relaxation began in space group Cmce with 12 atoms in the primitive cell, and didn't keep that symmetry, though it ended within 0.03 Å of some that it had lacked.", "The magnetic order is undecided, since the lowest states are too close to rank with confidence. Its opposed Nb moments are equal, as in an antiferromagnet, and it counts as ferrimagnetic only because no symmetry relates their sites."]}, "run_times": {"this_property": ["Our DFT code, r²SCAN+rVV10 single point with Bader charges (12 atoms, 256 k-points, spin-polarised): 2.8 min on 16 vCPUs (Intel Xeon)."]}}